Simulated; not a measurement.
{"formula": "AgIn6Ga2", "space_group": "C2/m", "property": "Bader charges", "method": {"name": "r²SCAN, with Bader's analysis of the density", "program": "our DFT code", "known_error": "In our tests on over 100 crystals, our DFT code's and VASP's mean charges of an element differed by 0.01 e in the median, and by about 0.3 e at most, in perchlorates, where our DFT code's match a calculation with all the electrons."}, "notes": ["Sites are numbered by element in the order of the structure's list, and are given only where an element's atoms differ by 0.05 e or more.", "A Bader charge is not an oxidation state: in a salt it's usually smaller, and in an alloy it also counts how the atoms share the space.", "Our own script averages the atoms' charges, and gives any maximum of the density on a bond between two like atoms of a non-metal or metalloid to those atoms.", "Electrons between the atoms, as in an electride, count as an atom's unless the density has a maximum there."], "structure": {"cell": {"a": 10.167, "b": 6.542, "c": 6.574, "beta": 99.19}, "sites": [["Ag", "2a", 0, 0, 0], ["In", "4i", 0.3257, 0, 0.1244], ["In", "8j", 0.1004, 0.2625, 0.3406], ["Ga", "4i", 0.1607, 0, 0.7088]], "relaxed_in": "r²SCAN", "starting_structure": "a calculated one from the Alexandria database"}, "values": {"mean_charges_e": {"Ag": -0.4, "In": 0.13, "Ga": -0.18}, "charges_of_unlike_sites_e": {"In1": 0.19, "In2": 0.1}, "mean_basin_volumes_Å3": {"Ag": 22.2, "In": 25.4, "Ga": 20.6}}, "ground_state": {"method": "r²SCAN", "program": "our DFT code", "energy_above_hull_meV_per_atom": 83, "magnetic_order": "none"}, "run_times": {"this_property": ["Our DFT code, r²SCAN single point with Bader charges (9 atoms, 448 k-points): 14 s on 16 vCPUs (AMD EPYC)."]}}